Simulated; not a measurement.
{"material": "amorphous SiO₂/largely crystalline HfO₂ with an oxide layer of V", "family": "dipole layers between amorphous silica and largely crystalline hafnia", "design": {"dopant": "V", "codopant": null, "share": 50}, "added_cations_1e14_per_cm2": {"V": 7.26}, "method": "Learned potentials made this structure. NEP89 quenched the two films, and PET-MAD relaxed them, and then, with every mass set to 25 u, melted the middle of the stack at 5000 K, held it at 3200 K for 4.5 ps, cooled it to 1400 K in 9 ps and then to 100 K, and relaxed it. r²SCAN at 500 eV (PAW, Γ point, dipole correction) then relaxed it for up to 12 steps, towards 0.12 eV/Å. Atoms tagged 0 stayed where the potentials put them, and those tagged 2 moved as one body. The undoped stacks' and crystalline oxides' values were calculated beforehand in the DFT code, with the same PAW files. A threshold shift is the vacuum step of a blank, which is the same stack with a layer of HfO₂, less this stack's.", "check_against_measurements": "This method missed its check: for six elements, differences between mean shifts were 0.32 V off, where 0.25 was allowed and predicting no change gives 0.44. That supports a large change's direction, and not its size. The other quantities are unchecked. No measured shift was compared for V.", "limits": "There is no silicon channel, gate metal or fixed charge, and the layer was put at the interface by hand. The potentials have no explicit long-range electrostatics. PET-MAD's energies favour large dipoles more than r²SCAN's do, so it probably exaggerates differences between layers. The slab's free faces can set its gap. The melt's height is fixed by an assumed volume for each oxide, which the added thickness mostly repeats.", "note": "This is one small glass. Its step scatters from glass to glass by 0.6 to 1.2 V, depending on the layer, so only the mean of many is a prediction. A state's shares are as the DFT code divides it among the atoms, and another division would give other shares.", "zero_of_the_shifts": "The blank only adds HfO₂ to HfO₂, which should shift nothing, yet its vacuum step lies 0.26 ± 0.05 V from that of the stack with no layer, for an unknown cause. So the zero of these shifts is unsure by about that much, and those from the blank were mostly more negative than the measured ones.", "threshold_shift_of_all_cells_V": {"mean": -0.254, "standard_error": 0.067, "cells": 125, "mean_from_the_stack_with_no_layer": 0.003}, "r2SCAN": {"vacuum_step_hafnia_less_silica_eV": -0.427, "slab_gap_eV": 1.57, "highest_filled_state_shares": {"O": 0.95, "Si": 0.0, "Hf": 0.05, "V": 0.0}, "lowest_empty_state_shares": {"O": 0.23, "Si": 0.01, "Hf": 0.0, "V": 0.75}, "threshold_shift_V": -1.478, "largest_force_left_eV_per_angstrom": 0.073, "dopants": {"V": {"effective_coordination_number": 3.79, "oxygen_bond_angstrom": 1.713, "share_of_its_oxygens_on_Si": 0.21, "share_of_its_oxygens_on_Hf": 0.62}}, "Si_O_Si_bridges": 44, "oxygens_on_one_Si": 8, "O_O_bonds": 0}, "structure_from_the_learned_potentials": {"cell_angstrom": [10.5, 10.5, 30.0], "elements": "O O O O O Si O Si O O O O Si O Si O Si O Si O O O O Si O Si Si Si O Si O O O Si O Si Si O Si Si O O Si O O Si O Si O O O O O O O Si Si O O O O Si O O O O O O Si O O Si O Hf O O O O Hf Hf O O Hf O O Hf O O Hf O Hf O O O O O Hf O Hf O O O O O O O Hf O O O Hf Hf Hf O O Hf O Hf Hf O O O Hf Hf Hf O O O O O O Hf Hf Hf O O Hf O O O O O O Hf O O O O V O V O V O V O O V O O O O O O O V O O V O V O", "tags": "0001011101010110011000000001011011100000001011011100110001011111101111011222212112112211212122221211222212212112211212122211112221121112111112121111111111111111111111111111", "positions_angstrom": [[1.98, 3.914, 7.942], [7.871, 2.614, 8.06], [5.545, 5.747, 6.564], [5.216, 8.208, 10.44], [4.013, 0.08, 5.984], [1.809, 1.476, 12.248], [5.205, 5.685, 10.316], [2.054, 4.211, 11.184], [9.98, 6.447, 5.182], [6.79, 9.881, 15.6], [4.756, 4.007, 8.332], [4.874, 4.852, 20.933], [0.583, 4.335, 8.672], [6.001, 0.709, 11.329], [3.944, 8.858, 11.241], [0.914, 9.46, 8.921], [7.845, 2.907, 6.445], [1.382, 3.023, 12.033], [2.044, 10.499, 9.533], [8.814, 4.104, 5.924], [8.344, 1.584, 5.609], [6.611, 7.559, 8.241], [1.002, 4.284, 5.528], [5.262, 9.753, 6.6], [1.362, 9.98, 6.408], [8.335, 0.04, 6.132], [10.143, 5.045, 6.022], [10.476, 0.73, 14.859], [5.351, 8.254, 5.976], [5.929, 6.405, 11.6], [0.983, 0.922, 13.544], [2.798, 0.661, 8.235], [9.971, 7.793, 12.955], [7.463, 0.214, 10.803], [0.233, 9.849, 15.644], [9.176, 7.733, 5.82], [5.084, 4.227, 6.762], [10.095, 8.07, 7.117], [2.203, 3.553, 6.354], [0.196, 9.522, 7.473], [6.27, 3.27, 6.194], [4.989, 9.603, 8.187], [4.902, 0.646, 12.557], [9.394, 0.018, 7.387], [8.463, 1.376, 10.302], [4.82, 4.145, 9.927], [2.123, 1.965, 6.049], [3.104, 6.715, 12.673], [8.237, 9.869, 11.961], [5.774, 1.136, 13.832], [6.756, 10.362, 6.471], [8.835, 9.25, 5.203], [4.757, 6.753, 12.717], [7.31, 7.337, 11.427], [10.26, 2.956, 8.844], [2.582, 0.539, 6.636], [6.294, 7.138, 6.694], [3.348, 9.897, 10.227], [7.734, 7.048, 6.013], [3.366, 3.67, 10.423], [8.366, 3.917, 10.406], [7.216, 3.758, 11.56], [7.441, 8.113, 13.925], [2.578, 5.274, 12.254], [1.389, 0.805, 10.796], [10.331, 5.324, 7.625], [5.918, 3.232, 10.715], [1.001, 4.89, 10.137], [8.757, 2.692, 9.4], [3.456, 1.408, 12.451], [3.7, 4.014, 5.946], [6.017, 8.768, 9.119], [5.126, 3.41, 18.8], [1.86, 7.264, 23.29], [5.358, 0.581, 24.818], [0.11, 0.894, 22.992], [5.357, 3.388, 24.756], [1.833, 7.352, 21.084], [8.861, 2.014, 23.285], [8.964, 0.63, 19.574], [10.467, 1.931, 15.937], [1.858, 0.581, 24.813], [1.226, 5.746, 18.699], [2.787, 7.784, 11.498], [5.362, 8.641, 24.764], [5.361, 7.265, 23.294], [0.272, 7.466, 18.646], [2.875, 9.046, 16.974], [3.611, 9.93, 24.389], [5.329, 2.129, 21.135], [0.112, 9.932, 24.388], [6.37, 6.086, 17.43], [3.61, 0.895, 22.998], [8.86, 5.828, 24.815], [5.355, 5.827, 24.818], [7.114, 8.673, 22.813], [6.602, 0.123, 17.633], [0.11, 6.147, 22.996], [10.003, 8.925, 17.248], [5.464, 7.575, 21.099], [1.858, 5.828, 24.811], [3.61, 6.148, 22.995], [1.856, 3.388, 24.75], [7.109, 6.149, 23.002], [5.624, 8.832, 17.586], [3.603, 3.418, 22.8], [0.107, 4.677, 24.38], [7.888, 7.555, 19.051], [0.11, 8.668, 22.81], [4.605, 7.33, 15.771], [0.116, 3.224, 20.666], [3.606, 4.678, 24.382], [5.359, 2.013, 23.289], [8.418, 7.957, 16.613], [7.286, 5.046, 19.91], [7.111, 9.931, 24.394], [1.176, 4.836, 14.668], [1.859, 2.013, 23.282], [6.669, 7.463, 15.852], [1.863, 8.639, 24.759], [8.859, 3.389, 24.754], [0.105, 3.419, 22.797], [9.239, 2.91, 17.239], [3.79, 6.513, 20.618], [0.034, 8.39, 20.622], [7.605, 2.191, 18.728], [7.108, 3.422, 22.803], [7.11, 0.899, 23.004], [8.862, 8.64, 24.767], [10.406, 4.977, 19.961], [8.96, 9.814, 21.068], [7.108, 4.678, 24.387], [6.86, 3.192, 20.405], [3.674, 3.267, 20.61], [8.939, 7.341, 21.23], [8.865, 0.582, 24.815], [7.269, 8.538, 20.706], [6.937, 10.24, 19.596], [3.554, 7.073, 18.744], [8.759, 2.3, 21.091], [10.221, 2.21, 18.945], [3.619, 8.671, 22.808], [0.086, 7.114, 15.583], [8.861, 7.267, 23.295], [2.355, 5.876, 16.836], [8.775, 4.866, 17.711], [0.044, 9.842, 19.147], [4.897, 1.139, 17.3], [7.659, 5.929, 18.493], [2.113, 7.142, 13.89], [8.154, 4.597, 14.091], [8.888, 0.656, 14.254], [7.247, 0.805, 14.805], [1.856, 2.391, 21.185], [0.42, 6.562, 14.136], [7.76, 3.107, 12.943], [3.277, 3.354, 16.32], [1.885, 4.449, 16.159], [2.547, 4.874, 19.939], [0.687, 4.13, 17.387], [6.763, 5.155, 12.262], [4.48, 9.566, 12.595], [9.515, 5.449, 13.487], [8.684, 0.014, 17.603], [7.233, 9.713, 9.562], [8.338, 8.219, 12.573], [8.789, 3.783, 15.352], [7.349, 1.801, 16.144], [4.091, 2.562, 17.742], [2.931, 2.178, 18.843], [4.048, 8.014, 17.26], [7.109, 5.708, 14.858]]}, "structure_after_r2SCAN": {"cell_angstrom": [10.5, 10.5, 30.0], "elements": "O O O O O Si O Si O O O O Si O Si O Si O Si O O O O Si O Si Si Si O Si O O O Si O Si Si O Si Si O O Si O O Si O Si O O O O O O O Si Si O O O O Si O O O O O O Si O O Si O Hf O O O O Hf Hf O O Hf O O Hf O O Hf O Hf O O O O O Hf O Hf O O O O O O O Hf O O O Hf Hf Hf O O Hf O Hf Hf O O O Hf Hf Hf O O O O O O Hf Hf Hf O O Hf O O O O O O Hf O O O O V O V O V O V O O V O O O O O O O V O O V O V O", "tags": "0001011101010110011000000001011011100000001011011100110001011111101111011222212112112211212122221211222212212112211212122211112221121112111112121111111111111111111111111111", "positions_angstrom": [[1.98, 3.914, 7.942], [7.871, 2.614, 8.06], [5.545, 5.747, 6.564], [5.227, 8.199, 10.424], [4.013, 0.08, 5.984], [1.846, 1.446, 12.237], [5.195, 5.653, 10.333], [2.062, 4.18, 11.184], [9.98, 6.447, 5.182], [6.817, 9.818, 15.597], [4.756, 4.007, 8.332], [5.101, 4.508, 20.837], [0.583, 4.335, 8.672], [6.026, 0.659, 11.316], [3.952, 8.827, 11.228], [0.914, 9.46, 8.921], [7.845, 2.907, 6.445], [1.405, 2.993, 12.044], [2.052, 10.488, 9.529], [8.814, 4.104, 5.924], [8.344, 1.584, 5.609], [6.611, 7.559, 8.241], [1.002, 4.284, 5.528], [5.262, 9.753, 6.6], [1.362, 9.98, 6.408], [8.335, 0.04, 6.132], [10.143, 5.045, 6.022], [10.526, 0.625, 14.814], [5.351, 8.254, 5.976], [5.946, 6.351, 11.614], [1.026, 0.84, 13.505], [2.798, 0.661, 8.235], [9.979, 7.704, 12.896], [7.492, 0.178, 10.79], [0.302, 9.743, 15.59], [9.176, 7.733, 5.82], [5.084, 4.227, 6.762], [10.095, 8.07, 7.117], [2.203, 3.553, 6.354], [0.196, 9.522, 7.473], [6.27, 3.27, 6.194], [4.989, 9.603, 8.187], [4.931, 0.602, 12.55], [9.394, 0.018, 7.387], [8.476, 1.357, 10.289], [4.815, 4.117, 9.928], [2.123, 1.965, 6.049], [3.13, 6.679, 12.669], [8.285, 9.819, 11.916], [5.815, 1.072, 13.822], [6.756, 10.362, 6.471], [8.835, 9.25, 5.203], [4.784, 6.716, 12.731], [7.315, 7.277, 11.413], [10.26, 2.956, 8.844], [2.582, 0.539, 6.636], [6.294, 7.138, 6.694], [3.338, 9.854, 10.214], [7.734, 7.048, 6.013], [3.36, 3.63, 10.406], [8.358, 3.903, 10.393], [7.211, 3.705, 11.541], [7.462, 8.083, 13.895], [2.608, 5.238, 12.243], [1.412, 0.809, 10.776], [10.331, 5.324, 7.625], [5.914, 3.187, 10.694], [1.006, 4.873, 10.142], [8.76, 2.678, 9.398], [3.494, 1.378, 12.426], [3.7, 4.014, 5.946], [6.02, 8.769, 9.116], [5.126, 3.231, 18.639], [1.977, 7.008, 23.178], [5.474, 0.325, 24.706], [0.226, 0.639, 22.879], [5.473, 3.132, 24.644], [1.929, 7.05, 20.926], [8.978, 1.758, 23.173], [9.047, 0.457, 19.546], [10.512, 1.841, 15.868], [1.974, 0.326, 24.701], [1.437, 5.653, 18.697], [2.818, 7.731, 11.483], [5.478, 8.385, 24.652], [5.478, 7.009, 23.182], [0.367, 7.297, 18.535], [2.939, 8.94, 17.099], [3.728, 9.674, 24.277], [5.448, 1.865, 21.008], [0.228, 9.676, 24.275], [6.457, 5.983, 17.394], [3.726, 0.64, 22.886], [8.977, 5.573, 24.703], [5.472, 5.572, 24.706], [7.231, 8.417, 22.701], [6.694, 0.055, 17.636], [0.226, 5.892, 22.884], [10.071, 8.793, 17.185], [5.605, 7.292, 20.986], [1.975, 5.572, 24.699], [3.726, 5.892, 22.883], [1.973, 3.132, 24.638], [7.226, 5.893, 22.89], [5.689, 8.738, 17.642], [3.72, 3.162, 22.688], [0.224, 4.421, 24.268], [8.067, 7.428, 18.937], [0.226, 8.412, 22.698], [4.654, 7.302, 15.774], [0.237, 3.04, 20.559], [3.722, 4.422, 24.27], [5.475, 1.758, 23.177], [8.459, 7.878, 16.523], [7.422, 4.911, 19.81], [7.228, 9.675, 24.282], [1.172, 4.759, 14.627], [1.975, 1.757, 23.17], [6.714, 7.362, 15.809], [1.98, 8.383, 24.647], [8.975, 3.134, 24.642], [0.221, 3.163, 22.685], [9.271, 2.75, 17.197], [3.967, 6.188, 20.556], [0.131, 8.179, 20.52], [7.636, 2.017, 18.687], [7.224, 3.166, 22.691], [7.227, 0.643, 22.892], [8.978, 8.384, 24.655], [10.593, 4.812, 19.897], [9.061, 9.593, 21.008], [7.225, 4.423, 24.274], [6.917, 3.086, 20.411], [3.769, 2.94, 20.474], [9.05, 7.114, 21.12], [8.981, 0.326, 24.703], [7.382, 8.334, 20.612], [7.052, 10.066, 19.563], [3.629, 6.84, 18.709], [8.877, 2.117, 21.008], [10.284, 2.049, 18.85], [3.735, 8.416, 22.696], [0.103, 7.02, 15.553], [8.978, 7.012, 23.183], [2.453, 5.752, 16.773], [8.876, 4.72, 17.621], [0.119, 9.675, 19.08], [4.989, 0.998, 17.112], [7.788, 5.795, 18.408], [2.124, 7.096, 13.872], [8.193, 4.508, 14.052], [8.932, 0.531, 14.225], [7.298, 0.72, 14.786], [1.949, 2.126, 21.071], [0.452, 6.443, 14.122], [7.772, 3.032, 12.904], [3.281, 3.202, 16.209], [1.921, 4.333, 16.118], [2.734, 4.598, 19.875], [0.798, 4.018, 17.382], [6.763, 5.089, 12.256], [4.489, 9.528, 12.583], [9.537, 5.376, 13.438], [8.764, -0.1, 17.543], [7.251, 9.704, 9.53], [8.369, 8.166, 12.545], [8.837, 3.69, 15.296], [7.452, 1.731, 16.106], [4.114, 2.363, 17.594], [3.005, 1.891, 18.731], [4.138, 7.918, 17.308], [7.142, 5.631, 14.805]]}, "run_times": ["melt and quench of 2 cells with the learned potential PET-MAD, 64 runs (172 atoms): 2,081 to 5,936 s each on 4 vCPUs (AMD EPYC, Intel Xeon).", "r²SCAN relaxation, 128 runs (172 atoms): 104 to 733 s each on 16 vCPUs (AMD EPYC, Intel Xeon).", "HSE06 single point, 4 runs (172 atoms): 557 to 805 s each on 16 vCPUs (AMD EPYC)."]}